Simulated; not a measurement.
{"formula": "Bi2WO6", "space_group": "Pca2_1", "property": "pair of antisites", "of": {"defect": "Bi and W on each other's sites", "charge": 0}, "method": {"name": "r²SCAN supercell, relaxed in a fixed cell", "program": "dft", "known_error": "It wasn't checked against measurement; in seven tests a larger cell changed it by up to 0.34 eV, and may change it by more where the two atoms aren't neighbours or leave their sites."}, "notes": ["Two nearby atoms of unlike elements, from among Bi and W, were exchanged in a supercell of 144 atoms that repeats every 11.0 Å, and all atoms were relaxed in the fixed cell.", "Only the neutral defect was calculated, though in a crystal with a gap a charged one may cost less.", "An element's sites are numbered in the order in which the structure lists them.", "The values leave out spin–orbit coupling."], "structure": {"cell": {"a": 5.48, "b": 16.569, "c": 5.5}, "sites": [["Bi", "4a", 0.0228, 0.0768, 0], ["Bi", "4a", 0.0242, 0.5768, 0.4917], ["W", "4a", -0.0042, 0.7503, 0.0297], ["O", "4a", 0.0701, 0.1422, 0.6092], ["O", "4a", 0.0755, 0.643, 0.0977], ["O", "4a", 0.2149, 0.7694, 0.7952], ["O", "4a", 0.2283, 0.2688, 0.8498], ["O", "4a", 0.2356, 1.0003, 0.2863], ["O", "4a", 0.2352, 0.5005, 0.7766]], "relaxed_in": "r²SCAN", "starting_structure": "a measured one from the Crystallography Open Database"}, "values": {"energy_to_exchange_two_nearby_atoms_eV": 2.15}, "ground_state": {"method": "r²SCAN", "program": "dft", "energy_above_hull_meV_per_atom": 0, "magnetic_order": "none"}, "notes_on_the_results": {"notes": ["The cheapest pair is Bi2–W (3.90 Å), whose exchange takes 2.15 eV.", "The mean distance to the atoms that were nearest to each site goes from 2.25 to 1.89 Å with W on Bi2's site (3 O) and from 1.83 to 2.37 Å with Bi on W's site (4 O, which end at 2.10 to 2.97 Å). The distances that shorten by 0.4 Å or more, to under 3.6 Å, are 1 O–W from 2.52 to 1.70 Å, 1 O–W from 2.32 to 1.90 Å, 1 O–W from 2.57 to 1.99 Å, 1 Bi–W from 3.76 to 3.34 Å, 1 Bi–O from 3.01 to 2.59 Å, 1 O–W from 3.73 to 2.85 Å and 9 more, which may include new bonds. Besides, 1 W and 1 O move by 0.9 to 2.1 Å.", "The crystal's gap in r²SCAN is 2.57 eV, and the swap leaves no level deep in it, and no free electrons or holes. Its filled levels lie up to about 0.2 eV above the valence band.", "A learned potential (PET-OMat) finds the crystal itself ready to distort, which may be its own error, so DFT started from the undistorted crystal. Other minima weren't looked for, and one may be lower. Also relaxed: Bi1–W (3.86 Å), 0.14 eV higher; Bi2–W (3.84 Å), 0.24 eV higher; Bi2–W (4.05 Å), 1.12 eV higher; Bi1–W (4.07 Å), 1.35 eV higher; Bi1–W (4.09 Å), 1.80 eV higher; Bi2–W (4.13 Å), 1.81 eV higher.", "The remaining notes are on the crystal's structure and ground state.", "Without spin–orbit coupling, a wide gap in r²SCAN of an oxide of Bi is typically within about 10% of the measured edge of absorption."]}, "run_times": {"this_property": ["Choice of a supercell: 2 s on 16 vCPUs (AMD EPYC).", "The learned potential PET-OMat, relaxations of a supercell with an antisite pair (144 atoms, 7 defect positions): 2.9 min on 16 vCPUs (AMD EPYC).", "r²SCAN relaxation in a fixed cell, 8 runs (144 atoms, 4 k-points): from 2.0 min (8 steps) to 7.4 min (26 steps) on 16 vCPUs (AMD EPYC), summing to 39 min.", "r²SCAN single point, 17 runs: from 24 s (36 atoms, 48 k-points) to 2.4 min (144 atoms, 12 k-points) on 16 vCPUs (AMD EPYC), summing to 29 min.", "r²SCAN single point (36 atoms, 16 k-points): 53 s on 4 vCPUs (AMD EPYC).", "Together these used 19 vCPU-hours.", "Its runs, timed or not, include those on the perfect crystal."]}}